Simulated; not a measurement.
{"formula": "BiMn2O5", "space_group": "Pbam", "property": "relaxed structure and ground state", "method": {"name": "vdW-DF3-opt2", "program": "VASP 6.6.1", "in_general": "The crystal is relaxed with density functional theory in VASP, a plane-wave PAW code, using vdW-DF3-opt2, a nonlocal van der Waals functional, with spin. DFT starts from a learned potential's guess (PET-MAD or PET-OMat) where that lies near the starting structure, and from the starting structure too where the guess goes far. A few collinear magnetic orders are tried wherever a moment survives, and the relaxation keeps the starting symmetry unless such an order lowers it. All this is at 0 K, for perfectly ordered crystals, without zero-point energy, spin–orbit coupling or a Hubbard U. VASP gives the energies, forces and stresses, and our own optimiser moves the atoms and the cell, with the stress corrected for the finite cutoff.", "caveats": ["Spin–orbit coupling, which is left out, may narrow or close this gap. In our tests on 266 insulators with bismuth, pooled over methods from PBE and r²SCAN to hybrids and G₀W₀, it took 0.45 eV off the gap in the median, and up to 1.7.", "This functional's exchange is a GGA's, which makes a magnetic insulator's gap far too narrow, or closes it. In our test rev-vdW-DF2 gave NiCl₂ 1.0 eV, where HSE06 gave 4.2."]}, "notes": ["This functional's exchange is a GGA's, which makes a magnetic insulator's gap far too narrow, or closes it. In our test rev-vdW-DF2 gave NiCl₂ 1.0 eV, where HSE06 gave 4.2."], "values": {"volume_Å3_per_atom": 11.47, "density_g_per_cm3": 7.22, "formation_energy_eV_per_atom": -1.78, "band_gap_eV": 0.74, "least_direct_gap_eV": 0.75, "magnetic_order": "antiferromagnetic", "net_spin_moment_μB_per_formula_unit": 0.0, "largest_atomic_spin_moment_μB": 2.94}, "structure": {"cell": {"a": 7.473, "b": 8.585, "c": 5.723}, "sites": [["Bi", "4g", 0.1509, 0.3306, 0], ["Mn", "4e", 0, 0, 0.2603], ["Mn", "4h", 0.0981, 0.6473, 0.5], ["O", "4f", 0, 0.5, 0.285], ["O", "4g", 0.156, 0.0531, 0], ["O", "4h", 0.1497, 0.0704, 0.5], ["O", "8i", 0.1076, 0.7972, 0.255]], "relaxed_in": "vdW-DF3-opt2", "starting_structure": "a measured one from the Crystallography Open Database", "before_relaxation": {"space_group": "Pbam", "cell": {"a": 7.54, "b": 8.534, "c": 5.766}, "sites": [["Bi", "4g", 0.1597, 0.3357, 0], ["Mn", "4e", 0, 0, 0.262], ["Mn", "4h", 0.093, 0.646, 0.5], ["O", "4f", 0, 0.5, 0.281], ["O", "4g", 0.147, 0.075, 0], ["O", "4h", 0.147, 0.082, 0.5], ["O", "8i", 0.114, 0.824, 0.25]]}}, "measured": ["Measured at an unlisted temperature: a = 7.540 Å, b = 8.534 Å and c = 5.766 Å (Niizeki and Wachi, Zeitschrift für Kristallographie 127, 173, 1968; COD 9008146). The relaxed volume is 1.0% smaller. In the measured cell, the relaxed fractional coordinates put every atom within 0.24 Å of its measured place. One Mn atom's 5 nearest O in the measured crystal lie at a mean of 2.01 Å, and in the relaxed one the same atoms lie at a mean of 1.93 Å. Either the calculation or the measurement may be at fault, since published coordinates are often much less sure than the cell."], "notes_on_the_results": {"notes": ["Relaxed BiMn₂O₅: space group Pbam, 32 atoms in the primitive cell, 11.47 Å³ per atom, 7.22 g/cm³", "Neighbours: Bi has 8 O at 2.34 to 2.66 Å. Mn1 has 6 O (2 at 1.87, 2 at 1.92 and 2 at 1.95 Å) [MnO₆ octahedron, angles 80 to 97°]. Mn2 has 5 O (2 at 1.90, 2 at 1.91 and 1 at 2.00 Å) [MnO₅ square pyramid]. O1 and O2 have 2 Mn at 1.91 to 1.95 Å (100° apart) and 2 Bi at 2.38 to 2.46 Å. O3 has 3 Mn (2 at 1.87 and 1 at 2.00 Å). O4 has 2 Mn at 1.90 and 1.92 Å (126° apart) and 2 Bi at 2.34 and 2.66 Å. The shortest Mn–Mn distance is 2.74 Å, Bi–Mn 3.34 Å and Bi–Bi 3.68 Å.", "DFT ends in this structure both from the starting structure and from a learned potential's guess.", "Formation energy: −1.780 eV per atom, from rhombohedral Bi (space group R-3m), antiferromagnetic fcc Mn (space group Fm-3m, not its usual form) and O₂ molecules.", "Magnetism: antiferromagnetic, with no net moment. Spins are parallel out to 2.74 Å, and opposed in all of the Mn2–Mn2 pairs at 2.92 Å and in all of the Mn1–Mn1 pairs at 2.98 Å. The moments within atomic spheres, whose radii are about 0.4 of each atom's shortest bond and so grow with it, are Mn1 ±2.21; Mn2 ±2.94 and ±2.91 μB.", "This is the lowest state found from 33 collinear starts. On the structure relaxed from parallel spins, rougher runs with fewer k-points give the states these energies in meV per Mn, by the share of pairs that are opposed: this order (none of Mn1–Mn1 at 2.79 Å, all of Mn2–Mn2 at 2.93 Å, all of Mn1–Mn1 at 2.98 Å, all of Mn1–Mn2 at 3.59 Å and half of Mn2–Mn2 at 4.13 Å), −66; none of Mn1–Mn1 at 2.79 Å, all of Mn2–Mn2 at 2.93 Å, none of Mn1–Mn1 at 2.98 Å, all of Mn1–Mn2 at 3.59 Å and half of Mn2–Mn2 at 4.13 Å, −62; all of Mn1–Mn1 at 2.79 Å, all of Mn2–Mn2 at 2.93 Å, none of Mn1–Mn1 at 2.98 Å, half of Mn1–Mn2 at 3.59 Å and none of Mn2–Mn2 at 4.13 Å, −53; parallel, 0. With each relaxed and with the full k-points, this state lies 79 meV per Mn below parallel spins. The list leaves out further states, from −53 up. In the list, the state at 0 is a metal.", "Band gap (vdW-DF3-opt2): 0.74 eV, indirect. The least direct gap is 0.75 eV. That is in the zone of the magnetic cell, which is twice as large as the crystal's primitive cell and folds its bands. Spin–orbit coupling, which is left out, may narrow or close this gap. In our tests on 266 insulators with bismuth, pooled over methods from PBE and r²SCAN to hybrids and G₀W₀, it took 0.45 eV off the gap in the median, and up to 1.7."]}, "run_times": {"this_calculation": ["The learned potential PET-OMat, first guess at the structure, which DFT may not use (32 atoms): 13 s on 4 vCPUs (AMD EPYC).", "VASP, vdW-DF3-opt2 single point, 43 runs (spin-polarised): from 2.7 min (32 atoms, 16 k-points, light settings) to 70 min (64 atoms, 36 k-points) on 32 vCPUs, summing to 10 h.", "The learned potential PET-OMat, finite-difference Hessian to precondition DFT's relaxation, 10 runs: from 13 s (32 atoms) to 24 s (64 atoms) on 4 vCPUs, summing to 3.2 min.", "VASP, vdW-DF3-opt2 relaxation, 10 runs (spin-polarised): from 19 min (32 atoms, 24 k-points, 4 steps) to 2.6 h (64 atoms, 36 k-points, 6 steps) on 32 vCPUs, summing to 14 h.", "VASP, vdW-DF3-opt2 single point with band energies (64 atoms, 36 k-points, bands at 69 k-points, spin-polarised): 5.3 h on 32 vCPUs (AMD EPYC).", "Together these used 965 vCPU-hours."]}}